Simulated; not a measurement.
{"formula": "CeAu4Zn2", "space_group": "I4/mmm", "property": "surface energy and work function", "of": {"face": "(2 1 1)", "termination": "Au, with Zn at 0.14 Å beneath it as cut"}, "method": {"name": "r²SCAN on a slab", "program": "dft", "known_error": "In our r²SCAN tests on four faces of Fe and Ni, work functions were 0.25 to 1.0 eV too low, and Fe's mean surface energy matched measurement; other magnets' are untested."}, "notes": ["The slab was started in the crystal's magnetic order, and no other was tried at the face.", "Its f electrons can settle in other orbitals than the crystal's, which isn't checked directly. In our tests that moved a metal's surface energy by about 0.1 J/m², and made an oxide's far too high.", "The surface stress is rough: in our test on one face of a metal, it went from 0.8 to 1.9 N/m with the mesh and the thickness.", "The moments are sizes, for each element's outermost atoms, however deep those lie. Each is within a sphere whose radius is about 0.4 of its atom's shortest bond, so a change in that bond at the face changes the value by that alone.", "The slab is bare and stoichiometric. A learned potential (PET-OMat) chose its cut and starting positions, from which r²SCAN relaxed it. A reconstruction may have been missed, and no other thickness was tried.", "The values leave out spin–orbit coupling.", "The remaining notes are on the crystal's structure and ground state.", "r²SCAN leaves the 4f electron of trivalent Ce at the Fermi level, which can make an insulator a metal. A partly filled 4f shell has several states in r²SCAN, and a calculation can end in one that is up to 0.1 eV per atom above the lowest.", "r²SCAN can give a metal moments that are too large, or that the real one lacks, and can choose the wrong order."], "caution": "Some of these results are doubtful; see the notes after them.", "structure": {"cell": {"a": 7.007, "c": 5.343}, "sites": [["Ce", "2a", 0, 0, 0], ["Au", "8h", 0.3017, 0.3017, 0], ["Zn", "4d", 0, 0.5, 0.25]], "relaxed_in": "r²SCAN", "starting_structure": "a calculated one from the Materials Project", "slab": {"atoms": 56, "thickness_A": 10.8, "surface_cell": {"a": 8.81, "b": 11.26, "gamma": 78.0}}}, "values": {"surface_energy_J_per_m2": 0.97, "work_function_eV": 3.92, "tensile_surface_stress_averaged_over_directions_N_per_m": 0.1, "outer_atoms_move_out_from_slab_middle_A": {"Au": -0.48}, "moment_within_spheres_of_topmost_atoms_μB": {"Ce": 1.06}, "their_moment_within_spheres_in_the_crystal_μB": {"Ce": 0.92}}, "ground_state": {"method": "r²SCAN", "program": "dft", "energy_above_hull_meV_per_atom": 0, "magnetic_order": "antiferromagnetic"}, "notes_on_the_results": {"notes": ["Those differ slightly, which adds to the error of any difference between the runs, and can by itself fail a check.", "The cut breaks 16.5 Au–Zn (2.86 Å), 12.4 Ce–Au (2.99 to 3.32 Å), 8.2 Au–Au (2.78 to 2.86 Å) and 2.1 Zn–Zn (2.67 Å) bonds per nm², for the two new faces together."]}, "run_times": {"this_property": ["The learned potential PET-OMat, first guess at the structure, which DFT may not use (14 atoms): 9 s on 4 vCPUs (AMD EPYC).", "The learned potential PET-OMat, screening and relaxations of candidate slabs, 3 runs (at most 96 atoms): from 43 s (1 face) to 6.3 min (12 faces) on 16 vCPUs, summing to 8.6 min.", "r²SCAN relaxation in a fixed cell, with its SCF unconverged, 3 runs (42 atoms, spin-polarised, cell with vacuum): from 42 min (28 k-points) to 77 min (30 k-points) on 16 vCPUs, summing to 3.0 h.", "r²SCAN relaxation in a fixed cell (42 atoms, 28 k-points, spin-polarised, cell with vacuum, 5 steps): 4.7 h on 32 vCPUs (Intel Xeon).", "r²SCAN single point, with its SCF unconverged (42 atoms, 66 k-points, spin-polarised, cell with vacuum): 2.4 h on 16 vCPUs (Intel Xeon).", "r²SCAN single point (42 atoms, 66 k-points, spin-polarised, cell with vacuum): 61 min on 32 vCPUs (AMD EPYC).", "r²SCAN single point (14 atoms, 924 k-points, spin-polarised): 6.6 min on 16 vCPUs (Intel Xeon).", "r²SCAN relaxation in a fixed cell, out of memory (42 atoms, 30 k-points, spin-polarised, cell with vacuum): 3 s on 32 vCPUs (Intel Xeon).", "r²SCAN relaxation in a fixed cell (56 atoms, 20 k-points, spin-polarised, cell with vacuum, 5 steps): 5.3 min on 16 vCPUs (AMD EPYC).", "r²SCAN single point, 2 runs (spin-polarised): 5.9 min (14 atoms, 840 k-points) and 11 min (56 atoms, 35 k-points, cell with vacuum) on 16 vCPUs (Intel Xeon).", "Together these used 281 vCPU-hours.", "These runs were for 3 cuts of its faces together."]}}